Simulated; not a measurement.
{"title": "Dissociative adsorption, on bare Cu(100): NH₃ dissociates at a bond to H", "sort": "dissociative adsorption", "process": "Steps of this sort occur in chemical vapour and atomic layer deposition. These molecules and this surface are one of many combinations that were calculated for comparison, and need not be a working process.", "equation": "NH₃ → NH₂* + H*", "notation": "A star marks what is bound to the surface.", "surface": "bare Cu(100)", "molecules": ["NH₃, ammonia"], "series": [{"series": "on several surfaces: NH₃ dissociates at a bond to H", "what_changes": "the surface", "here": "bare Cu(100)"}, {"series": "on bare Cu(100): HY dissociates at a bond to H", "what_changes": "the molecule HY", "here": "NH₃"}], "method": {"slab": "The slab was cut from the bulk crystal, with 4 atomic layers. The lowest 2 are held at the bulk's places. The cell has r²SCAN+rVV10's own lattice constants. For this record DFT relaxed all but the 32 held atoms of the slab's 64 (Cu₆₄), in a periodic cell of 10.07 by 10.07 Å at 90° (1.01 nm²) that is 20 Å high.", "dft": "Plane-wave PAW DFT in our DFT code, with a cutoff of 510 eV (around which the plane waves fade out), a 4×4 mesh of k-points shifted from Γ by 0.5 and 0.5 of a step, Gaussian smearing of 0.2 eV and a dipole correction. Each gas is one molecule in a box, at the same cutoff. Structures were converged on r²SCAN+rVV10's own forces, to 0.03 eV/Å unless a doubt says otherwise, by our optimiser, in which a learned potential only chooses the next point. Each energy is then a single point with a search for lower electronic states, magnetic ones included. The values in rev-vdW-DF2 and RPBE are such single points on r²SCAN+rVV10's structures, and not those methods' own minima or saddles. RPBE has no dispersion term, so can put a state that dispersion binds, as it does a large adsorbed molecule, far too high.", "search": "Paths were searched with the potential PET-MAD (PET-MAD-S 1.6, learned from r²SCAN without spin), with D3(BJ) added. From 3 choices of reacting atoms it relaxed 208 poses with the bonds half made, tried to climb from 20 of them to saddles, and drove the bonds from 20 other starts, and found 20 paths, repeats included. The choices were of these sorts: over one Cu atom; with the molecule's H brought to a Cu atom bonded to eight Cu, and its N to a Cu atom bonded to eight Cu. A second learned potential made 132 further searches for saddles and relaxed 200 poses of the adsorbed gas. The path that is given began as the second potential's proposal. 6 of the lowest paths were then tried in DFT. The record gives one that runs downhill from the gas if there is one, and otherwise the lowest, preferring those without side reactions. Each saddle has a negative curvature in DFT, and was followed down on both sides. A lower path, or another reaction altogether, may exist. Any barrier between the gas and the path's start wasn't searched for in DFT.", "zero_point_terms": "They are harmonic, from the vibrations of 6 atoms at and around the reacting bonds, with all the others held. Each is for r²SCAN+rVV10's own states, and needn't suit a method whose value is between others.", "warnings": "The optimiser's points go through the program's interface for dynamics, which can warn of a trajectory's energy whenever the search jumps to an unrelated structure. A real change of electronic state at a given structure shows against its single point, and is then listed as a doubt."}, "known_errors": ["This sort of step missed our check against measurements. Against 10 barriers from the gas to the dissociation of H₂, CH₄ and NH₃ on elemental metals, derived from experiments, r²SCAN+rVV10 was off by 0.34 eV on average (55% of their mean size), and too low in 9. Of 24 differences over 0.3 eV between those cases, r²SCAN+rVV10 had the right sign in 24, and was off by 0.26 eV (35%) on average. Most of the references are for a rigid face, where ours relaxes. That of H₂ on Ru is on the way in from the gas, where ours is a later saddle. No precursor was checked.", "In 97 random steps of this kind, searched with one potential, a second search with twice the tries found a path more than 0.1 eV lower, or one with no barrier, in 16, where barriers averaged 0.9 eV. Three slower ones hadn't ended, and neither search can find a mechanism that wasn't among its routes.", "On our structures, mostly of non-metals, VASP's single points repeated 133 of r²SCAN+rVV10's barriers to 0.008 eV on average (1% of their mean size), and 159 reaction energies to 0.012 eV (1%). A finer k-mesh moved such values by under 0.01 eV on average (under 1%), and by 0.17 eV at most.", "Energies are electronic ones, extrapolated to no smearing, with no zero-point, thermal or entropy terms and no spin–orbit coupling. They hold for this slab and coverage, and the slab's size wasn't varied for this case."], "reacting_bonds": {"site_and_mechanism": "with the molecule's H brought to a Cu atom bonded to eight Cu, and its N to a Cu atom bonded to eight Cu", "bonds_to_break": ["H66–N65"], "pairs_that_the_search_drew_together": ["H66–Cu64", "N65–Cu52"]}, "outcome": "One saddle was found on the path.", "values": [{"quantity": "barrier", "definition": "The energy of the saddle less that of the path's start.", "eV": {"r²SCAN+rVV10": 1.4, "rev-vdW-DF2": 1.43, "RPBE": 1.59}, "agreement": "The slab's 2 methods with dispersion span 0.03 eV, or 2% of r²SCAN+rVV10's value.", "zero_point_term_to_add_eV": {"r²SCAN+rVV10": -0.21}}, {"quantity": "saddle's energy from the gas", "definition": "The energy of the saddle less that of the reactants apart. It's negative where the saddle lies below the gas's level.", "eV": {"r²SCAN+rVV10": 0.51, "rev-vdW-DF2": 0.68, "RPBE": 1.29}, "agreement": "The slab's 2 methods with dispersion agree on the sign, and span 0.17 eV, or 33% of r²SCAN+rVV10's value. RPBE, without dispersion, has the same sign as r²SCAN+rVV10.", "zero_point_term_to_add_eV": {"r²SCAN+rVV10": -0.11}}, {"quantity": "reverse barrier", "definition": "The energy of the saddle less that of the path's end.", "eV": {"r²SCAN+rVV10": 1.16, "rev-vdW-DF2": 1.0, "RPBE": 1.02}, "agreement": "The slab's 2 methods with dispersion span 0.16 eV, or 14% of r²SCAN+rVV10's value.", "zero_point_term_to_add_eV": {"r²SCAN+rVV10": 0.0}}, {"quantity": "adsorption energy", "definition": "The energy of the path's start less that of the reactants apart. It's negative where the gas binds, before it reacts. Only places near the reacting sites were searched.", "eV": {"r²SCAN+rVV10": -0.89, "rev-vdW-DF2": -0.74, "RPBE": -0.3}, "agreement": "The slab's 2 methods with dispersion agree on the sign, and span 0.15 eV, or 17% of r²SCAN+rVV10's value. RPBE, without dispersion, has the same sign as r²SCAN+rVV10.", "zero_point_term_to_add_eV": {"r²SCAN+rVV10": 0.09}}, {"quantity": "reaction energy", "definition": "The energy of the path's end less that of the reactants apart. It's negative where the step releases energy. The product is the minimum in which this path ends, and may not be the lowest.", "eV": {"r²SCAN+rVV10": -0.65, "rev-vdW-DF2": -0.32, "RPBE": 0.27}, "agreement": "The slab's 2 methods with dispersion agree on the sign, and span 0.33 eV, or 51% of r²SCAN+rVV10's value. RPBE, without dispersion, has the opposite sign to r²SCAN+rVV10.", "zero_point_term_to_add_eV": {"r²SCAN+rVV10": -0.11}}, {"quantity": "reaction energy to the lowest product found", "definition": "The same equation's energy, to the lowest product of a separate search over sites and conformers, which a learned potential proposed and DFT relaxed. No path to that product was calculated. This case's series take this value. Its route or site, before it relaxed: with the molecule's H brought to a Cu atom bonded to eight Cu, and its N to a Cu atom bonded to eight Cu. In it N65 is bonded to H67, H68, Cu49 and Cu52; H66 is bonded to Cu64 and Cu61.", "eV": {"r²SCAN+rVV10": -0.7, "rev-vdW-DF2": -0.37, "RPBE": 0.21}, "agreement": "The slab's 2 methods with dispersion agree on the sign, and span 0.33 eV, or 47% of r²SCAN+rVV10's value. RPBE, without dispersion, has the opposite sign to r²SCAN+rVV10."}], "rate_constants": {"about": "log₁₀ of rates in s⁻¹ over one saddle at one site, by harmonic transition-state theory. Each takes its method's energies, and r²SCAN+rVV10's quantum vibrations of the atoms that the zero-point terms cover, with those under 50 cm⁻¹ raised to that. The spread is that of the methods with dispersion. It isn't the whole error, since tunnelling, other paths, anharmonic motion and the other atoms' entropy are left out. None is given where a barrier is too low for the theory, or from a molecule that the method binds by under 3kT. They haven't been checked against measurements, and aren't rates of growth or etching.", "tables": [{"of": "From the gas over the saddle. It's for a free site and an ideal gas at 1 Torr, and holds while adsorbed molecules mostly desorb again. None is given where they would mostly fill the site.", "rates": [{"celsius": 100, "log10_per_second": {"r²SCAN+rVV10": null, "rev-vdW-DF2": -5.4, "RPBE": -13.5}}, {"celsius": 200, "log10_per_second": {"r²SCAN+rVV10": -2.0, "rev-vdW-DF2": -3.8, "RPBE": -10.2}, "spread_in_decades": 1.8}, {"celsius": 300, "log10_per_second": {"r²SCAN+rVV10": -1.2, "rev-vdW-DF2": -2.7, "RPBE": -8.0}, "spread_in_decades": 1.5}, {"celsius": 400, "log10_per_second": {"r²SCAN+rVV10": -0.6, "rev-vdW-DF2": -1.9, "RPBE": -6.4}, "spread_in_decades": 1.3}]}, {"of": "From the path's start over the saddle. The molecule can desorb instead, so this doesn't rank gases by how readily they react.", "rates": [{"celsius": 100, "log10_per_second": {"r²SCAN+rVV10": -4.2, "rev-vdW-DF2": -4.6, "RPBE": -6.8}, "spread_in_decades": 0.4}, {"celsius": 200, "log10_per_second": {"r²SCAN+rVV10": -0.8, "rev-vdW-DF2": -1.1, "RPBE": -2.8}, "spread_in_decades": 0.3}, {"celsius": 300, "log10_per_second": {"r²SCAN+rVV10": 1.4, "rev-vdW-DF2": 1.2, "RPBE": -0.2}, "spread_in_decades": 0.2}, {"celsius": 400, "log10_per_second": {"r²SCAN+rVV10": 3.0, "rev-vdW-DF2": 2.8, "RPBE": 1.6}, "spread_in_decades": 0.2}]}, {"of": "Backwards from the path's end over the saddle.", "rates": [{"celsius": 100, "log10_per_second": {"r²SCAN+rVV10": -2.9, "rev-vdW-DF2": -0.7, "RPBE": -1.0}, "spread_in_decades": 2.2}, {"celsius": 200, "log10_per_second": {"r²SCAN+rVV10": 0.4, "rev-vdW-DF2": 2.2, "RPBE": 2.0}, "spread_in_decades": 1.8}, {"celsius": 300, "log10_per_second": {"r²SCAN+rVV10": 2.6, "rev-vdW-DF2": 4.1, "RPBE": 3.9}, "spread_in_decades": 1.5}, {"celsius": 400, "log10_per_second": {"r²SCAN+rVV10": 4.2, "rev-vdW-DF2": 5.4, "RPBE": 5.3}, "spread_in_decades": 1.2}]}]}, "states": {"about": "All of these are r²SCAN+rVV10's, unless a key names another method. An atom's number is its place in the cell, and a bonded neighbour is any atom within about 1.3 times the sum of the covalent radii, which at a saddle can be a mere contact. Energies count from the surface before the step, with any arriving gas far away. An imaginary wavenumber is from DFT's curvature along a direction that the optimiser's model gave, so its size is a lower limit. Stiff vibrations are the harmonic ones above 1300 cm⁻¹, of the atoms around the reacting bonds alone. Where a molecule has no bound empty level, its LUMO is a state of its box. A d band's centre is taken from 10 eV below the Fermi level to 5 eV above. The dipole is the whole cell's, and is positive where its positive end is on top.", "in_order": [{"state": "the surface before the step", "is": "a minimum", "bonded_neighbours_Å": {"Cu52": "8 Cu at 2.49 to 2.52", "Cu64": "8 Cu at 2.49 to 2.52"}, "bader_charges_e": {"Cu52": -0.02, "Cu64": -0.02}, "work_function_eV": 4.66, "d_band_centres_from_the_fermi_level_eV": {"Cu52": -2.52, "Cu64": -2.52}, "dipole_e_Å": 0.01}, {"state": "the arriving gas", "is": "a molecule of NH₃", "lengths_Å": {"H66–N65": 1.01}, "stiff_vibrations_per_cm": [1669, 1671, 3472, 3592, 3593], "bonded_neighbours_Å": {"N65": "H67 1.01, H66 1.01, H68 1.01", "H66": "N65 1.01"}, "bader_charges_e": {"N65": -1.05, "H66": 0.35}, "homo_lumo_gap_eV": {"r²SCAN+rVV10": 6.23}}, {"state": "the path's start", "is": "a minimum", "energy_eV": -0.89, "lengths_Å": {"H66–N65": 1.02, "H66–Cu64": 3.07, "N65–Cu52": 2.07}, "stiff_vibrations_per_cm": [1638, 1641, 3429, 3550, 3555], "bonded_neighbours_Å": {"Cu52": "N65 2.07, 8 Cu at 2.56 to 2.57", "Cu64": "8 Cu at 2.46 to 2.56", "N65": "H67 1.02, H68 1.02, H66 1.02, Cu52 2.07", "H66": "N65 1.02"}, "bader_charges_e": {"Cu52": 0.19, "Cu64": -0.05, "N65": -1.09, "H66": 0.4, "sum over the atoms from the gas": 0.09}, "work_function_eV": 3.79, "dipole_e_Å": 0.49}, {"state": "the saddle", "is": "a saddle", "energy_eV": 0.51, "lengths_Å": {"H66–N65": 1.53, "H66–Cu64": 1.64, "N65–Cu52": 1.98}, "imaginary_wavenumber_per_cm": 1197, "stiff_vibrations_per_cm": [1344, 1538, 3411, 3507], "bonded_neighbours_Å": {"Cu52": "N65 1.98, 8 Cu at 2.48 to 2.64", "Cu64": "H66 1.64, N65 2.19, 8 Cu at 2.49 to 2.64", "N65": "H67 1.02, H68 1.02, Cu52 1.98, Cu64 2.19", "H66": "Cu64 1.64, Cu63 1.80"}, "bader_charges_e": {"Cu52": 0.21, "Cu64": 0.19, "N65": -1.1, "H66": 0.02, "sum over the atoms from the gas": -0.32}, "work_function_eV": 4.2, "dipole_e_Å": 0.26, "other_bonds_since_the_reactants": "Cu63–H66 formed"}, {"state": "the path's end", "is": "a minimum", "energy_eV": -0.65, "lengths_Å": {"H66–N65": 3.17, "H66–Cu64": 1.94, "N65–Cu52": 1.94}, "stiff_vibrations_per_cm": [1542, 3467, 3552], "bonded_neighbours_Å": {"Cu52": "N65 1.94, 8 Cu at 2.49 to 2.63", "Cu64": "N65 1.96, 8 Cu at 2.48 to 2.63", "N65": "H68 1.01, H67 1.01, Cu52 1.94, Cu64 1.96", "H66": "Cu59 1.77"}, "bader_charges_e": {"Cu52": 0.23, "Cu64": 0.3, "N65": -1.18, "H66": -0.3, "sum over the atoms from the gas": -0.75}, "work_function_eV": 4.36, "dipole_e_Å": 0.17, "other_bonds_since_the_reactants": "Cu59–H66 and Cu64–N65 formed"}]}, "structures": {"about": "Positions in Å of the reacting groups and the atoms that hold them, with the vacuum along +z. The slab is periodic in its plane, so two bonded atoms may be printed a cell apart. The minima and saddles are r²SCAN+rVV10's.", "the path's start": "Cu52 5.04 2.52 11.47; Cu59 0.00 0.01 11.31; Cu63 2.52 0.00 11.30; Cu64 2.48 2.52 11.29; N65 4.98 2.48 13.53; H66 4.11 2.05 13.85; H67 5.75 1.94 13.91; H68 5.03 3.42 13.92", "the saddle": "Cu52 5.11 2.56 11.46; Cu59 -0.01 0.01 11.31; Cu63 2.49 -0.01 11.35; Cu64 2.47 2.50 11.39; N65 3.92 2.26 13.01; H66 2.82 1.33 12.50; H67 4.23 1.48 13.59; H68 3.66 3.01 13.65", "the path's end": "Cu52 5.10 2.51 11.46; Cu59 -0.01 0.00 11.34; Cu63 2.47 -0.02 11.33; Cu64 2.48 2.53 11.50; N65 3.83 2.59 12.91; H66 1.18 1.16 11.96; H67 3.81 1.80 13.56; H68 3.86 3.44 13.47"}, "run_times": ["search for the step's paths with the learned potential PET-MAD and D3(BJ) (68 atoms): 1,325 s on 16 vCPUs (AMD EPYC).", "first guesses at the step's saddles with the learned potential PET-MAD and D3(BJ) (68 atoms): 156 s on 16 vCPUs (AMD EPYC).", "searches for saddles and their ends with a learned potential, and not DFT, 3 runs (68 atoms): 9 to 39 s each on one shared H100.", "turning groups about their bonds, with no energies: 3 s on 4 vCPUs (Intel Xeon).", "relaxations with a learned potential, and not DFT, 2 runs (68 atoms): 6 to 46 s each on one shared H100.", "checks of the proposed structures with the learned potential PET-MAD and D3(BJ), 2 runs (68 atoms): 15 to 33 s each on 8 vCPUs (AMD EPYC, Intel Xeon).", "r²SCAN+rVV10 relaxation in our DFT code, with the learned potential PET-MAD choosing the steps, 7 runs (64 to 68 atoms): 68 to 194 s each on 16 vCPUs (AMD EPYC, Intel Xeon).", "r²SCAN+rVV10 single point in our DFT code, with a search for lower electronic states, 10 runs (64 to 68 atoms): 351 to 1,371 s each on 16 vCPUs (AMD EPYC, AMD EPYC 9755, Intel Xeon, Intel Xeon Platinum 8259CL).", "r²SCAN+rVV10 relaxation of a molecule in our DFT code, with the learned potential PET-MAD choosing the steps (4 atoms): 14 s on 8 vCPUs (AMD EPYC).", "r²SCAN+rVV10 single point of a molecule in our DFT code, with a search for lower electronic states (4 atoms): 14 s on 8 vCPUs (AMD EPYC).", "r²SCAN+rVV10 search for saddles and their ends in our DFT code, with the learned potential PET-MAD choosing the steps (68 atoms): 3,077 s on 16 vCPUs (Intel Xeon).", "search for the lowest product with the learned potential PET-MAD and D3(BJ) (68 atoms): 250 s on 16 vCPUs (AMD EPYC).", "rev-vdW-DF2 single point in our DFT code, with a search for lower electronic states, 2 runs (64 to 68 atoms): 190 to 278 s each on 16 vCPUs (AMD EPYC).", "RPBE single point in our DFT code, with a search for lower electronic states, 2 runs (64 to 68 atoms): 183 to 381 s each on 16 vCPUs (AMD EPYC, Intel Xeon).", "rev-vdW-DF2 single point of a molecule in our DFT code, with a search for lower electronic states (4 atoms): 11 s on 8 vCPUs (AMD EPYC).", "RPBE single point of a molecule in our DFT code, with a search for lower electronic states (4 atoms): 7 s on 8 vCPUs (AMD EPYC).", "rev-vdW-DF2 single points on 3 structures in our DFT code, with a search for lower electronic states (68 atoms): 1,043 s on 16 vCPUs (AMD EPYC).", "RPBE single points on 3 structures in our DFT code, with a search for lower electronic states (68 atoms): 917 s on 16 vCPUs (AMD EPYC).", "r²SCAN+rVV10 force constants by finite differences in our DFT code, 4 runs (64 to 68 atoms): 233 to 3,118 s each on 16 vCPUs (AMD EPYC, Intel Xeon).", "r²SCAN+rVV10 force constants by finite differences in our DFT code (4 atoms): 47 s on 8 vCPUs (AMD EPYC)."]}